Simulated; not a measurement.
{"series": "Adsorption of the hydrides of C, N, O and F on bare Cu₂O(111), beyond DFT", "what_changes": "the element", "about": "These values are gathered from the members' own records, and the series may have further members that aren't given here. A pair of members is compared in the methods that have both. The methods disagree on it if two put it in opposite orders, each by more than any stated margin, and it's otherwise too close to tell if one is within that margin. Signs are counted likewise. A percentage is null where the mean size is within the margin. Agreement between methods doesn't show that they're right.", "quantities": [{"quantity": "adsorption energy, in eV", "methods_and_checks": ["Plane-wave PAW DFT, with one adsorbate in a periodic slab's cell. A learned potential proposed the poses, r²SCAN+rVV10 relaxed the best, and the other functionals took its lowest structure, which they relaxed again on metals and left as it was elsewhere, so another form may be lower in them. Each value is for the lowest structure found in which the adsorbate stays whole, counted from the clean slab and the free adsorbate, and is negative for binding. A member that reacted in every start, or in effect in its lowest structure, is missing. Reactions weren't searched for and no barrier was calculated, so a member with no remark on a lower product may be only metastable too. Members can also differ in their cell, as each one's coverage shows, and unlike surfaces in their slab's thickness and in how fully they're ended. The methods beyond DFT are single points on r²SCAN+rVV10's structures. The RPA takes the whole slab and PBEsol's orbitals, and rSE adds renormalised single excitations. A CCSD(T)-corrected value is RPA+rSE's on the slab, or failing that r²SCAN+rVV10's, plus CCSD(T)'s difference from it on a capped cluster."], "members": [{"member": "NH3", "note": "0.8 per nm²; N bonded to the surface's Cu at 1.91 Å; counted from another form of the clean slab, 0.11 eV below its first in r²SCAN+rVV10; in RPA+rSE its class passed our check against measurements", "RPA+rSE": -1.71, "RPA": -1.61, "r²SCAN+rVV10": -1.61, "rev-vdW-DF2": -1.51, "RPBE-D3": -1.57, "HSE06-D3": -1.69, "ωB97M-V": -1.79}, {"member": "H2O", "note": "0.8 per nm²; O bonded to the surface's Cu at 1.94 Å, hydrogen-bonded; counted from another form of the clean slab, 0.12 eV below its first in r²SCAN+rVV10; in RPA+rSE its class passed our check against measurements", "RPA+rSE": -1.19, "RPA": -1.03, "r²SCAN+rVV10": -1.04, "rev-vdW-DF2": -0.91, "RPBE-D3": -0.92, "HSE06-D3": -1.07, "ωB97M-V": -1.21}, {"member": "HF", "note": "0.8 per nm²; F bonded to the surface's Cu at 2.01 Å, hydrogen-bonded; counted from a metastable form of the clean slab; in r²SCAN+rVV10 its class is unchecked against measurements; its own record has a doubt; in RPA+rSE its class is unchecked against measurements; a value beyond DFT has a doubt. ", "RPA+rSE": -1.04, "RPA": -0.47, "r²SCAN+rVV10": -0.65, "rev-vdW-DF2": -0.56, "RPBE-D3": -0.42, "HSE06-D3": -0.59, "ωB97M-V": -0.66}], "agreement": {"margin": 0.05, "all methods": {"on_each_member's_sign": {"agree": 3, "disagree": 0}, "on_each_pair's_order": {"agree": 3, "disagree": 0}}, "RPA against RPA+rSE": {"on_each_member's_sign": {"agree": 3, "disagree": 0}, "on_each_pair's_order": {"agree": 3, "disagree": 0}, "mean_difference": 0.277, "mean_absolute_difference_as_percent_of_the_mean_size": 21.1, "mean_absolute_difference_in_changes_between_members_as_percent_of_their_mean_size": 70.1}, "r²SCAN+rVV10 against RPA+rSE": {"on_each_member's_sign": {"agree": 3, "disagree": 0}, "on_each_pair's_order": {"agree": 3, "disagree": 0}, "mean_difference": 0.213, "mean_absolute_difference_as_percent_of_the_mean_size": 16.2, "mean_absolute_difference_in_changes_between_members_as_percent_of_their_mean_size": 43.3}, "rev-vdW-DF2 against RPA+rSE": {"on_each_member's_sign": {"agree": 3, "disagree": 0}, "on_each_pair's_order": {"agree": 3, "disagree": 0}, "mean_difference": 0.32, "mean_absolute_difference_as_percent_of_the_mean_size": 24.4, "mean_absolute_difference_in_changes_between_members_as_percent_of_their_mean_size": 41.8}, "RPBE-D3 against RPA+rSE": {"on_each_member's_sign": {"agree": 3, "disagree": 0}, "on_each_pair's_order": {"agree": 3, "disagree": 0}, "mean_difference": 0.343, "mean_absolute_difference_as_percent_of_the_mean_size": 26.1, "mean_absolute_difference_in_changes_between_members_as_percent_of_their_mean_size": 71.6}, "HSE06-D3 against RPA+rSE": {"on_each_member's_sign": {"agree": 3, "disagree": 0}, "on_each_pair's_order": {"agree": 3, "disagree": 0}, "mean_difference": 0.197, "mean_absolute_difference_as_percent_of_the_mean_size": 15.0, "mean_absolute_difference_in_changes_between_members_as_percent_of_their_mean_size": 64.2}, "ωB97M-V against RPA+rSE": {"on_each_member's_sign": {"agree": 3, "disagree": 0}, "on_each_pair's_order": {"agree": 3, "disagree": 0}, "mean_difference": 0.0933, "mean_absolute_difference_as_percent_of_the_mean_size": 12.2, "mean_absolute_difference_in_changes_between_members_as_percent_of_their_mean_size": 68.7}}}]}